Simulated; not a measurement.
{"material": "amorphous SiO₂/largely crystalline HfO₂ with an oxide layer of Ti, at 3.6×10¹⁴ cations/cm²", "family": "thinner and thicker dipole layers between amorphous silica and largely crystalline hafnia", "design": {"dopant": "Ti", "codopant": null, "share": 50, "cations": 4}, "added_cations_1e14_per_cm2": {"Ti": 3.63}, "method": "Learned potentials made this structure. NEP89 quenched the two films, and PET-MAD relaxed them, and then, with every mass set to 25 u, melted the middle of the stack at 5000 K, held it at 3200 K for 4.5 ps, cooled it to 1400 K in 9 ps and then to 100 K, and relaxed it. r²SCAN at 500 eV (PAW, Γ point, dipole correction) then relaxed it for up to 12 steps, towards 0.12 eV/Å. Atoms tagged 0 stayed where the potentials put them, and those tagged 2 moved as one body. The undoped stacks' and crystalline oxides' values were calculated beforehand in the DFT code, with the same PAW files. A threshold shift is the vacuum step of a blank, which is the same stack with a layer of HfO₂, less this stack's. The blank's layer has as many cations as this one. What HSE06 adds to the blank is taken from a blank with eight. No cell was tested for whether bonds still join the silica to the hafnia.", "check_against_measurements": "At this dose the method failed its check. With La, Al and Y, mean shifts from the blank were 0.165 V off, where predicting no shift gives 0.166, though the three came out in the measured order. From the stack with no layer, which wasn't the check's zero, they were 0.05 V off. The measured values were interpolated or scaled from other doses, and the other elements and quantities are unchecked at this one. Measured with Ti alone, in other stacks: about +0.25 V for 1 nm of its oxide (Maeng et al., Applied Physics Letters 96, 082905, 2010).", "limits": "There is no silicon channel, gate metal or fixed charge, and the layer was put at the interface by hand. The potentials have no explicit long-range electrostatics. PET-MAD's energies favour large dipoles more than r²SCAN's do, so it probably exaggerates differences between layers. The slab's free faces can set its gap. The melt's height is fixed by an assumed volume for each oxide, which the added thickness mostly repeats.", "note": "This is one small glass. Its step scatters from glass to glass by 0.6 to 1.2 V, depending on the layer, so only the mean of many is a prediction. A state's shares are as the DFT code divides it among the atoms, and another division would give other shares.", "zero_of_the_shifts": "The blank only adds HfO₂ to HfO₂, which should shift nothing, yet its vacuum step lies 0.21 ± 0.05 V from that of the stack with no layer, for an unknown cause. So the zero of these shifts is unsure by about that much, and those from the blank were mostly more negative than the measured ones. This layer's mean shift is negative from the blank and positive from the stack with no layer, so the calculation doesn't show which way it moves a threshold.", "threshold_shift_of_all_cells_V": {"mean": -0.083, "standard_error": 0.065, "cells": 126, "mean_from_the_stack_with_no_layer": 0.122}, "r2SCAN": {"vacuum_step_hafnia_less_silica_eV": -1.128, "slab_gap_eV": 3.559, "highest_filled_state_shares": {"O": 0.95, "Si": 0.0, "Hf": 0.05, "Ti": 0.0}, "lowest_empty_state_shares": {"O": 0.2, "Si": 0.0, "Hf": 0.04, "Ti": 0.77}, "threshold_shift_V": 0.169, "largest_force_left_eV_per_angstrom": 0.052, "dopants": {"Ti": {"effective_coordination_number": 4.09, "oxygen_bond_angstrom": 1.84, "share_of_its_oxygens_on_Si": 0.44, "share_of_its_oxygens_on_Hf": 0.56}}, "Si_O_Si_bridges": 43, "oxygens_on_one_Si": 10, "O_O_bonds": 0}, "structure_from_the_learned_potentials": {"cell_angstrom": [10.5, 10.5, 28.0], "elements": "O O O Si O O Si Si O O O O O O Si O O Si Si O O O Si O O Si Si Si Si O O O Si Si O O O O O O O O O Si O Si O O O O O O Si Si Si O Si O Si O Si O O Si O Si Si O O O O O O O Hf O O O Hf O O O Hf O O O O Hf Hf Hf O Hf Hf Hf O Hf Hf O Hf O Hf Hf O O O Hf Hf O O O O O Hf O O O Hf O O O Hf Hf O Hf O Hf Hf O O O O O O O O O Hf O O O O O O O O O O O O Ti O Ti O O Ti Ti", "tags": "001010111011001110000110000011110101011110001100110011000111111100001100212122211211121222112121112111212212211112122212222121111112221122221212111111111111", "positions_angstrom": [[1.993, 1.491, 9.0], [4.124, 2.274, 7.603], [1.826, 9.851, 12.155], [9.264, 4.665, 6.079], [8.802, 9.254, 10.382], [5.684, 2.677, 5.572], [4.75, 8.888, 9.31], [3.915, 3.96, 11.259], [5.916, 9.343, 10.352], [8.797, 4.752, 7.634], [8.494, 3.753, 10.056], [0.936, 5.66, 9.845], [2.145, 7.383, 8.063], [10.11, 0.345, 8.755], [5.823, 6.038, 9.888], [9.911, 8.008, 12.467], [3.546, 3.456, 9.808], [0.971, 0.713, 7.993], [4.201, 2.12, 5.997], [4.209, 0.537, 5.635], [8.827, 8.846, 6.088], [3.79, 2.37, 14.433], [8.68, 10.492, 9.363], [0.707, 1.694, 6.71], [6.186, 9.282, 6.068], [2.077, 8.446, 6.831], [9.853, 7.606, 6.398], [4.667, 9.713, 6.456], [4.807, 1.698, 13.38], [7.444, 8.964, 12.518], [8.45, 2.865, 12.498], [6.579, 4.923, 8.967], [0.854, 7.152, 9.028], [9.092, 2.648, 11.051], [7.365, 2.613, 7.702], [4.803, 5.268, 10.951], [4.688, 10.034, 8.045], [5.079, 7.267, 9.009], [0.05, 5.366, 12.335], [0.89, 8.329, 10.12], [3.26, 8.375, 14.483], [10.065, 7.369, 8.025], [2.804, 2.816, 5.424], [7.881, 3.848, 8.62], [4.586, 2.719, 12.07], [7.765, 2.602, 13.946], [1.689, 9.894, 7.435], [1.978, 3.761, 7.701], [0.188, 3.132, 10.984], [6.75, 6.903, 10.93], [3.549, 8.567, 6.155], [7.71, 10.076, 8.092], [4.634, 9.063, 13.874], [0.867, 4.633, 11.156], [2.926, 2.761, 8.57], [8.186, 3.61, 5.406], [1.425, 3.113, 6.316], [3.382, 8.913, 10.19], [8.948, 9.219, 11.999], [9.635, 10.488, 12.742], [6.294, 8.326, 11.587], [2.672, 4.297, 16.375], [6.381, 1.744, 13.764], [2.12, 8.624, 11.153], [9.304, 6.249, 5.662], [7.235, 2.443, 6.08], [7.643, 9.903, 6.481], [7.726, 0.898, 5.79], [8.49, 1.284, 10.366], [2.395, 4.292, 11.924], [0.268, 4.088, 5.745], [0.856, 7.983, 5.847], [8.333, 4.948, 22.542], [1.63, 4.865, 18.48], [1.789, 3.196, 22.166], [4.269, 6.842, 16.731], [8.331, 1.449, 22.537], [0.317, 10.197, 20.78], [9.704, 8.446, 21.067], [4.209, 1.57, 18.988], [9.7, 6.55, 16.864], [0.315, 3.198, 20.779], [5.396, 8.585, 17.035], [9.343, 8.441, 18.773], [4.456, 0.107, 13.322], [3.04, 10.203, 20.582], [4.121, 8.395, 18.876], [1.79, 10.196, 22.168], [1.79, 6.695, 22.162], [7.04, 6.696, 22.17], [7.268, 2.459, 16.769], [3.08, 3.359, 18.229], [4.456, 8.448, 21.064], [2.786, 10.488, 18.44], [3.084, 8.448, 22.534], [8.435, 10.334, 18.458], [8.346, 6.563, 18.423], [6.766, 7.542, 17.95], [7.036, 3.196, 22.166], [1.514, 9.065, 18.081], [8.394, 3.139, 18.49], [0.659, 4.936, 16.658], [0.641, 1.447, 22.594], [9.889, 3.367, 17.111], [3.084, 4.946, 22.532], [9.703, 1.446, 21.067], [10.415, 1.691, 15.995], [5.892, 8.45, 22.594], [5.566, 3.195, 20.776], [7.237, 3.998, 14.663], [9.743, 10.271, 16.81], [5.679, 8.865, 15.076], [5.695, 1.309, 17.58], [3.042, 6.698, 20.578], [4.242, 10.357, 17.071], [5.568, 6.698, 20.78], [4.451, 1.446, 21.066], [0.643, 4.949, 22.592], [6.834, 10.106, 17.288], [8.291, 10.197, 20.583], [7.039, 10.197, 22.166], [9.702, 4.947, 21.067], [8.334, 8.446, 22.54], [2.567, 3.904, 14.378], [0.643, 8.444, 22.593], [3.073, 6.597, 18.446], [0.171, 8.394, 16.818], [7.035, 1.478, 19.011], [2.074, 7.295, 12.15], [1.886, 1.663, 17.745], [9.343, 4.895, 19.061], [8.29, 6.697, 20.584], [0.318, 6.696, 20.772], [5.892, 4.946, 22.591], [9.56, 1.456, 18.925], [4.202, 5.004, 18.93], [4.455, 4.946, 21.062], [5.89, 1.446, 22.593], [3.037, 3.192, 20.579], [3.082, 1.448, 22.542], [7.234, 4.853, 17.65], [8.288, 3.2, 20.582], [1.754, 6.878, 16.842], [5.57, 10.198, 20.774], [1.118, 0.66, 14.739], [8.855, 1.819, 14.838], [1.355, 5.842, 14.645], [0.771, 3.36, 15.078], [3.89, 5.45, 14.305], [0.641, 6.864, 13.179], [5.016, 8.17, 12.564], [0.679, 9.917, 13.598], [4.852, 3.121, 16.976], [0.47, 8.423, 14.77], [3.082, 6.722, 15.266], [6.404, 3.973, 16.313]]}, "structure_after_r2SCAN": {"cell_angstrom": [10.5, 10.5, 28.0], "elements": "O O O Si O O Si Si O O O O O O Si O O Si Si O O O Si O O Si Si Si Si O O O Si Si O O O O O O O O O Si O Si O O O O O O Si Si Si O Si O Si O Si O O Si O Si Si O O O O O O O Hf O O O Hf O O O Hf O O O O Hf Hf Hf O Hf Hf Hf O Hf Hf O Hf O Hf Hf O O O Hf Hf O O O O O Hf O O O Hf O O O Hf Hf O Hf O Hf Hf O O O O O O O O O Hf O O O O O O O O O O O O Ti O Ti O O Ti Ti", "tags": "001010111011001110000110000011110101011110001100110011000111111100001100212122211211121222112121112111212212211112122212222121111112221122221212111111111111", "positions_angstrom": [[1.993, 1.491, 9.0], [4.124, 2.274, 7.603], [1.865, 10.065, 11.988], [9.264, 4.665, 6.079], [8.815, 9.302, 10.39], [5.684, 2.677, 5.572], [4.802, 8.936, 9.29], [3.971, 4.108, 11.189], [5.953, 9.447, 10.313], [8.797, 4.752, 7.634], [8.63, 3.777, 9.983], [0.951, 5.688, 9.865], [2.145, 7.383, 8.063], [10.11, 0.345, 8.755], [5.878, 6.156, 9.856], [9.796, 8.037, 12.476], [3.547, 3.415, 9.836], [0.971, 0.713, 7.993], [4.201, 2.12, 5.997], [4.209, 0.537, 5.635], [8.827, 8.846, 6.088], [3.903, 2.813, 14.388], [8.676, 10.525, 9.362], [0.707, 1.694, 6.71], [6.186, 9.282, 6.068], [2.077, 8.446, 6.831], [9.853, 7.606, 6.398], [4.667, 9.713, 6.456], [4.963, 2.101, 13.405], [7.446, 9.155, 12.511], [8.425, 3.014, 12.419], [6.632, 4.963, 9.025], [0.854, 7.152, 9.028], [9.149, 2.695, 11.038], [7.365, 2.613, 7.702], [4.724, 5.458, 10.792], [4.688, 10.034, 8.045], [5.204, 7.361, 8.919], [0.18, 5.464, 12.398], [0.904, 8.363, 10.093], [3.34, 8.954, 14.442], [10.065, 7.369, 8.025], [2.804, 2.816, 5.424], [7.881, 3.848, 8.62], [4.833, 3.051, 12.054], [7.89, 2.996, 13.946], [1.689, 9.894, 7.435], [1.978, 3.761, 7.701], [0.252, 3.189, 11.063], [6.722, 7.019, 10.976], [3.549, 8.567, 6.155], [7.71, 10.076, 8.092], [4.744, 9.513, 13.788], [0.921, 4.696, 11.2], [2.926, 2.761, 8.57], [8.186, 3.61, 5.406], [1.425, 3.113, 6.316], [3.424, 8.915, 10.137], [8.965, 9.333, 12.011], [9.696, 10.622, 12.669], [6.311, 8.481, 11.588], [2.839, 4.9, 16.317], [6.482, 2.138, 13.978], [2.138, 8.761, 11.088], [9.304, 6.249, 5.662], [7.235, 2.443, 6.08], [7.643, 9.903, 6.481], [7.726, 0.898, 5.79], [8.514, 1.335, 10.359], [2.485, 4.433, 11.915], [0.268, 4.088, 5.745], [0.856, 7.983, 5.847], [8.535, 5.623, 22.408], [1.839, 5.509, 18.423], [1.991, 3.87, 22.032], [4.438, 7.472, 16.617], [8.533, 2.124, 22.404], [0.52, 10.872, 20.647], [9.906, 9.121, 20.933], [4.408, 2.237, 18.844], [9.879, 7.172, 16.748], [0.518, 3.873, 20.645], [5.579, 9.226, 16.925], [9.554, 9.081, 18.645], [4.6, 0.534, 13.202], [3.243, 10.878, 20.449], [4.319, 9.068, 18.741], [1.992, 10.872, 22.034], [1.992, 7.37, 22.028], [7.243, 7.371, 22.036], [7.474, 3.114, 16.649], [3.298, 4.013, 18.128], [4.658, 9.123, 20.93], [3.006, 11.137, 18.298], [3.286, 9.123, 22.4], [8.625, 10.978, 18.325], [8.534, 7.21, 18.294], [6.965, 8.216, 17.844], [7.239, 3.871, 22.033], [1.732, 9.733, 17.915], [8.584, 3.797, 18.354], [0.822, 5.538, 16.635], [0.843, 2.122, 22.46], [10.074, 3.96, 16.998], [3.286, 5.621, 22.398], [9.906, 2.122, 20.933], [10.682, 2.253, 15.928], [6.095, 9.125, 22.46], [5.768, 3.87, 20.642], [7.401, 4.486, 14.475], [9.94, 10.872, 16.714], [5.826, 9.365, 14.961], [5.902, 1.963, 17.434], [3.244, 7.373, 20.444], [4.446, 11.014, 16.92], [5.77, 7.373, 20.646], [4.653, 2.121, 20.933], [0.845, 5.624, 22.458], [7.02, 10.756, 17.152], [8.494, 10.872, 20.449], [7.241, 10.872, 22.032], [9.904, 5.622, 20.933], [8.536, 9.122, 22.406], [2.76, 4.403, 14.344], [0.845, 9.119, 22.459], [3.271, 7.245, 18.332], [0.351, 9.005, 16.717], [7.223, 2.137, 18.877], [2.111, 7.506, 12.167], [2.08, 2.296, 17.577], [9.561, 5.55, 18.913], [8.492, 7.372, 20.45], [0.52, 7.371, 20.638], [6.094, 5.621, 22.457], [9.748, 2.106, 18.788], [4.419, 5.661, 18.801], [4.657, 5.621, 20.928], [6.092, 2.121, 22.459], [3.239, 3.867, 20.445], [3.285, 2.123, 22.408], [7.454, 5.525, 17.467], [8.49, 3.875, 20.448], [1.924, 7.494, 16.77], [5.772, 10.873, 20.64], [1.255, 1.19, 14.56], [9.065, 2.336, 14.816], [1.467, 6.338, 14.658], [0.98, 3.891, 15.007], [4.004, 6.004, 14.222], [0.656, 7.069, 13.132], [5.019, 8.482, 12.556], [0.828, 10.352, 13.511], [5.067, 3.79, 16.825], [0.575, 8.934, 14.665], [3.21, 7.286, 15.191], [6.613, 4.609, 16.148]]}, "run_times": ["melt and quench of 2 cells with the learned potential PET-MAD, 64 runs (156 atoms): 2,020 to 5,730 s each on 4 vCPUs (AMD EPYC, Intel Xeon).", "r²SCAN relaxation, 128 runs (156 atoms): 102 to 724 s each on 16 vCPUs (AMD EPYC, Intel Xeon).", "HSE06 single point, 4 runs (156 atoms): 364 to 575 s each on 16 vCPUs (AMD EPYC)."]}